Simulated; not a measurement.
{"formula": "Na3PaPu2S6", "space_group": "C2/m", "property": "relaxed structure and formation energy", "method": {"name": "r²SCAN", "program": "dft", "known_error": "On compounds of Pa to Cm in our tests, with or without rVV10, it missed over 50 measured formation enthalpies by 0.07 to 0.08 eV per atom and 147 volumes by 2.2% on average."}, "notes": ["A learned potential took the relaxation's first steps, and DFT finished it. No distortion of lower symmetry was looked for, except any that an order of spins or orbitals brings, so the crystal may be unstable against one.", "The values with spin–orbit coupling rest on a further run, with no atom moved and the spins started along c. All the others leave it out. With Pa to Cm we haven't tested the coupling's effect on the formation energy against measurement, and it can differ much between functionals and between programs.", "The hull is built from a list of measured and predicted phases of these elements, in the same method. Most of those were relaxed by a learned potential and then loosely by DFT, which in a few left the potential's cell as it was.", "In our tests the cohesive energies of Th to Cm missed by up to 1 eV per atom.", "The density takes Pu's mass number as 244.", "The states at the Fermi level are averaged over about 0.1 eV.", "A label such as Na1 counts that element's sites, in the structure's order.", "Our list of phases has no other structure of this formula, so none was compared.", "Few compounds of Pa have been made, so a missing competing phase is likelier than usual.", "A partly filled 5f shell has several states in r²SCAN, and a calculation can end in one that is up to 0.1 eV per atom above the lowest, with another gap and another ranking of the magnetic orders.", "The moments on protactinium and plutonium are the spins alone, without the orbital moment, which opposes the spin and is usually as large or larger. The real moments on protactinium and plutonium, and their order, may be quite different, or they may vanish. With five 5f electrons plutonium's real moment is about 1 μB at most, and with six it is zero, so a larger spin here doesn't mean a larger real moment.", "Protactinium and plutonium have no stable isotopes, so this crystal is radioactive.", "r²SCAN puts the filled 5f levels of protactinium and plutonium too high and the empty ones too low, which can close a gap, and then makes its magnetic order unreliable.", "r²SCAN can give a metal moments that are too large, or that the real one lacks, and can choose the wrong order."], "caution": "Some of these results are doubtful; see the notes after them.", "structure": {"cell": {"a": 7.057, "b": 12.295, "c": 7.021, "beta": 109.74}, "sites": [["Na", "2a", 0, 0, 0], ["Na", "4g", 0, 0.3322, 0], ["Pa", "2d", 0, 0.5, 0.5], ["Pu", "4h", 0, 0.1666, 0.5], ["S", "4i", 0.2512, 0, 0.7304], ["S", "8j", 0.2392, 0.338, 0.7333]], "relaxed_in": "r²SCAN", "before_relaxation": {"source": "a calculated one from the Alexandria database", "space_group": "C2/m", "cell": {"a": 6.99, "b": 12.107, "c": 7.052, "beta": 109.31}, "sites": [["Na", "2a", 0, 0, 0], ["Na", "4g", 0, 0.3319, 0], ["Pa", "2d", 0, 0.5, 0.5], ["Pu", "4h", 0, 0.1667, 0.5], ["S", "4i", 0.2511, 0, 0.7273], ["S", "8j", 0.2387, 0.3376, 0.7288]]}}, "values": {"formation_energy_eV_per_atom": -1.882, "energy_above_hull_meV_per_atom": 8, "cohesive_energy_eV_per_atom": 4.7, "band_gap_eV": 0.0, "states_at_fermi_level_per_eV_per_atom": 0.59, "unenhanced_sommerfeld_coefficient_mJ_per_K2_per_mol_of_atoms": 1.38, "density_g_per_cm3": 5.68, "volume_Å3_per_atom": 23.89, "magnetic_order": "ferromagnetic", "kind_of_order_is_decided_in_this_method": false, "net_moment_μB_per_formula_unit": 12.0, "formation_energy_with_spin_orbit_eV_per_atom": -1.86, "band_gap_with_spin_orbit_eV": 0.0, "states_at_fermi_level_with_spin_orbit_per_eV_per_atom": 0.6, "dimensions_of_bonding": 3, "is_polar": false, "nearest_neighbours_Å": {"Pa–S": 2.76, "Pu–S": 2.83, "Na–S": 2.91}, "neighbours": {"Na1": "6 S (4 at 2.92 and 2 at 3.00 Å) [NaS₆ octahedron, angles 86 to 94°]", "Na2": "6 S (2 at 2.91, 2 at 2.95 and 2 at 2.99 Å) [NaS₆ octahedron, angles 85 to 93°]", "Pa": "6 S at 2.76 Å [PaS₆ octahedron]", "Pu": "6 S (2 at 2.83 and 4 at 2.85 Å) [PuS₆ octahedron, angles 85 to 94°]", "S1": "1 Pa at 2.76 Å, 2 Pu at 2.83 Å and 3 Na (2 at 2.95 and 1 at 3.00 Å)", "S2": "1 Pa at 2.76 Å, 2 Pu at 2.85 Å and 3 Na (1 at 2.91, 1 at 2.92 and 1 at 2.99 Å)"}, "lowest_mixture_of_other_formulas": [{"formula": "Na2PaS3", "space_group": "C2/m", "share_of_atoms": 0.5, "formation_energy_eV_per_atom": -1.759, "structure_is_by_analogy": true}, {"formula": "NaPuS2", "space_group": "R-3m", "share_of_atoms": 0.333, "formation_energy_eV_per_atom": -1.938, "structure_is_by_analogy": true}, {"formula": "PuS", "space_group": "R-3m", "share_of_atoms": 0.167, "formation_energy_eV_per_atom": -2.183, "structure_is_from": "the Materials Project"}], "energy_above_that_mixture_meV_per_atom": 8}, "notes_on_the_results": {"notes": ["Through its 6 S, each Na shares edges with 6 Na, 2 Pa and 4 Pu, and corners with 2 Pa and 4 Pu. Through its 6 S, Pa shares edges with 6 Na and 6 Pu, and corners with 6 Na. Through its 6 S, Pu shares edges with 6 Na, 3 Pa and 3 Pu, and corners with 6 Na.", "The formation energy is relative to bcc Na, tetragonal Pa, distorted δ-Pu (not its usual form, antiferromagnetic in r²SCAN, unlike the real metal) and orthorhombic S₈.", "The magnetic order is undecided, since the lowest states are too close to rank with confidence."]}, "run_times": {"relaxation_and_ground_state": ["The learned potential PET-OMat, first guess at the structure, which DFT may not use (12 atoms): 10 s on 4 vCPUs (AMD EPYC).", "r²SCAN single point (12 atoms, 32 k-points, spin-polarised): 5.1 min on 4 vCPUs (Intel Xeon).", "r²SCAN single point, 24 runs (spin-polarised): from 37 s (24 atoms, 96 k-points, light settings) to 33 min (24 atoms, 90 k-points, light settings) on 16 vCPUs, summing to 2.4 h.", "r²SCAN relaxation (12 atoms, 160 k-points, spin-polarised, 6 steps): 6.5 min on 16 vCPUs (Intel Xeon).", "r²SCAN single point with band energies, 2 runs (12 atoms, 288 k-points, spin-polarised): 6.5 min (bands at 222 k-points) and 7.8 min (bands at 53 k-points) on 16 vCPUs (Intel Xeon).", "r²SCAN single point with density of states (12 atoms, 4×4×4 k-mesh, 8×8×8 k-mesh for the density of states, spin-polarised): 2.1 min on 16 vCPUs (Intel Xeon).", "r²SCAN+SOC single point with density of states (12 atoms, 4×4×4 k-mesh, 8×8×8 k-mesh for the density of states): 8.1 min on 16 vCPUs (Intel Xeon).", "Together these used 47 vCPU-hours."]}}